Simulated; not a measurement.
{"formula": "Ba3ZnON2", "space_group": "P4/mmm", "property": "shifts of the vibrations at Γ with pressure", "method": {"name": "harmonic modes at Γ, from force constants by perturbation theory in r²SCAN, in cells with 2% less and more volume, with the shape and atoms relaxed", "program": "The DFT code, with our own scripts for the modes and their slopes", "known_error": "In our tests on 14 insulators without moments, half of 62 measured slopes, all under 10 cm⁻¹ per GPa, were met within 0.4, and nine in ten within 1.1."}, "notes": ["A Grüneisen parameter is −d ln ν/d ln V, and a slope is that times the frequency over the bulk modulus, both at zero pressure and 0 K.", "In our tests, two codes' Grüneisen parameters differed by up to 0.15 for lines above 170 cm⁻¹, and mostly by up to 0.4 for those from 90 to 150, and none under 90 was compared. For a line near 90 cm⁻¹ that pressure softens fast, they were −5.9 and −4.4.", "Polar modes are taken at their transverse frequencies."], "values": {"highest_mode_slope_cm-1_per_GPa": 7.2, "highest_mode_gruneisen_parameter": 0.69, "least_gruneisen_parameter_of_modes_from_50_cm-1": -0.4, "modes": [{"frequency_cm-1": 53, "symmetry": "Eu", "allowed_in": "infrared", "gruneisen_parameter": 12.7, "slope_cm-1_per_GPa": 10.8, "kinetic_energy_and_motion": "Ba 62%, O 29%"}, {"frequency_cm-1": 63, "symmetry": "Eg", "allowed_in": "Raman", "gruneisen_parameter": -0.2, "slope_cm-1_per_GPa": -0.2, "kinetic_energy_and_motion": "Ba 93%"}, {"frequency_cm-1": 79, "symmetry": "A2u", "allowed_in": "infrared", "gruneisen_parameter": -0.4, "slope_cm-1_per_GPa": -0.5, "kinetic_energy_and_motion": "Zn 50%, N 26%, Ba 24%; shifts ZnN₂ groups"}, {"frequency_cm-1": 86, "symmetry": "Eu", "allowed_in": "infrared", "gruneisen_parameter": 1.5, "slope_cm-1_per_GPa": 2.0, "kinetic_energy_and_motion": "O 64%, Zn 18%"}, {"frequency_cm-1": 110, "symmetry": "Eu", "allowed_in": "infrared", "gruneisen_parameter": 3.0, "slope_cm-1_per_GPa": 5.3, "kinetic_energy_and_motion": "Ba 46%, Zn 36%"}, {"frequency_cm-1": 124, "symmetry": "Eg", "allowed_in": "Raman", "gruneisen_parameter": 3.9, "slope_cm-1_per_GPa": 7.7, "kinetic_energy_and_motion": "N 93%; turns ZnN₂ groups"}, {"frequency_cm-1": 129, "symmetry": "A2u", "allowed_in": "infrared", "gruneisen_parameter": 0.6, "slope_cm-1_per_GPa": 1.3, "kinetic_energy_and_motion": "Ba 94%"}, {"frequency_cm-1": 131, "symmetry": "A1g", "allowed_in": "Raman", "gruneisen_parameter": 0.7, "slope_cm-1_per_GPa": 1.5, "kinetic_energy_and_motion": "Ba 100%"}, {"frequency_cm-1": 237, "symmetry": "Eu", "allowed_in": "infrared", "gruneisen_parameter": 0.59, "slope_cm-1_per_GPa": 2.3, "kinetic_energy_and_motion": "N 73%, Zn 27%; bends ZnN₂ groups"}, {"frequency_cm-1": 323, "symmetry": "A2u", "allowed_in": "infrared", "gruneisen_parameter": 0.44, "slope_cm-1_per_GPa": 2.3, "kinetic_energy_and_motion": "O 96%"}, {"frequency_cm-1": 648, "symmetry": "A1g", "allowed_in": "Raman", "gruneisen_parameter": 0.68, "slope_cm-1_per_GPa": 7.1, "kinetic_energy_and_motion": "N 100%; stretches Zn–N symmetrically"}, {"frequency_cm-1": 650, "symmetry": "A2u", "allowed_in": "infrared", "gruneisen_parameter": 0.69, "slope_cm-1_per_GPa": 7.2, "kinetic_energy_and_motion": "N 67%, Zn 31%; stretches Zn–N antisymmetrically"}], "bulk_modulus_GPa": 62, "percent_change_of_axes_for_1_percent_of_volume": {"a": 0.41, "c": 0.19}}, "structure": {"cell": {"a": 4.107, "c": 9.167}, "sites": [["Ba", "1a", 0, 0, 0], ["Ba", "2h", 0.5, 0.5, 0.2818], ["Zn", "1b", 0, 0, 0.5], ["O", "1c", 0.5, 0.5, 0], ["N", "2g", 0, 0, 0.3011]], "relaxed_in": "r²SCAN", "starting_structure": "a calculated one from the Materials Project"}, "ground_state": {"method": "r²SCAN", "program": "dft", "energy_above_hull_meV_per_atom": 9, "magnetic_order": "none"}, "notes_on_the_results": {"notes": ["A separate calculation of its harmonic spectrum, by frozen waves, found no imaginary mode at its own wavevectors.", "The remaining notes are on the crystal's structure and ground state.", "At its size, the gap in r²SCAN is typically 20 to 40% too narrow, by our tests, and can be under half the real one."]}, "run_times": {"this_property": ["r²SCAN relaxation in a fixed cell, 5 runs (7 atoms, 256 k-points): from 8 s to 15 s (both of those: 2 steps) on 4 vCPUs (AMD EPYC), summing to 62 s.", "r²SCAN DFPT Γ-point phonons with their ground state, 4 runs (7 atoms): from 20 s (256 k-points) to 61 s (968 k-points) on 16 vCPUs (AMD EPYC), summing to 2.9 min.", "Together these used 51 vCPU-minutes."]}}